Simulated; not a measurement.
{"formula": "Mg3(PO4)2·22H2O", "space_group": "P-1", "property": "effective masses", "method": {"name": "r²SCAN+rVV10 without spin–orbit coupling or phonons, as the bare bands' conductivity masses, averaged over each edge's carriers at 300 K", "program": "The DFT code and BoltzTraP2 26.3.1"}, "notes": ["A carrier's mass is the harmonic mean over directions.", "The distance to the next band is the least at one k-point, among the states within 0.1 eV of the edge.", "A density-of-states mass gives the effective density of states at 300 K, and can lie under the conductivity mass where a band isn't parabolic.", "Values are capped at 50 mₑ. A heavier mass is only rough, and the interpolation's noise can make it far too light.", "Coordinates of k are in the reciprocal axes of the conventional cell.", "The remaining notes are on the crystal's structure and ground state.", "In a crystal of molecules, the gap in r²SCAN+rVV10 was typically 35 to 45% narrower than by G₀W₀ in our tests."], "caution": "Some of these results are doubtful; see the notes after them.", "values": {"electron_mass_mₑ": 0.52, "electron_masses_by_direction_mₑ": {"at 3° from c": 0.53, "across that direction": 0.51}, "electron_density_of_states_mass_mₑ": 0.51, "effective_density_of_conduction_states_at_300_K_per_cm3": 9.2e+18, "conduction_bottom_at": "Γ", "distance_to_the_next_conduction_band_eV": 0.5, "hole_mass_mₑ": "over 50", "hole_masses_by_direction_mₑ": {"at 2° from a": 26, "at 2° from the normal to the ac plane": "over 50", "at 2° from the normal to the ab plane": "over 50"}, "hole_density_of_states_mass_mₑ": 23, "effective_density_of_valence_states_at_300_K_per_cm3": 2.8e+21, "valence_top_at": "zone-boundary point k = (0, 0, 0.5)", "distance_to_the_next_valence_band_eV": 0.0}, "structure": {"cell": {"a": 6.865, "b": 6.853, "c": 15.816, "alpha": 87.81, "beta": 99.05, "gamma": 119.83}, "sites": [["Mg", "1a", 0, 0, 0], ["Mg", "2i", 0.2325, 0.3157, 0.3493], ["H", "2i", 0.0072, 0.7755, 0.5212], ["H", "2i", 0.0077, 0.8151, 0.3784], ["H", "2i", 0.0837, 0.0483, 0.7404], ["H", "2i", 0.0973, 0.6673, 0.7726], ["H", "2i", 0.1399, 0.5572, 0.2273], ["H", "2i", 0.1361, 0.9287, 0.2554], ["H", "2i", 0.1402, 0.2718, 0.151], ["H", "2i", 0.1966, 0.4191, 0.6149], ["H", "2i", 0.191, 0.8854, 0.607], ["H", "2i", 0.1661, 0.7916, 0.1073], ["H", "2i", 0.1787, 0.7336, 0.0119], ["H", "2i", 0.1793, 0.6186, 0.413], ["H", "2i", 0.1981, 0.4857, 0.9495], ["H", "2i", 0.3086, 0.15, 0.8836], ["H", "2i", 0.3236, 0.208, 0.14], ["H", "2i", 0.3336, 0.7014, 0.8971], ["H", "2i", 0.4333, 0.2504, 0.9773], ["H", "2i", 0.4305, 0.384, 0.7382], ["H", "2i", 0.4363, 0.6194, 0.7398], ["H", "2i", 0.4156, 0.7659, 0.3818], ["H", "2i", 0.5108, 0.2776, 0.4885], ["H", "2i", 0.4724, 0.1331, 0.4046], ["P", "2i", 0.4821, 0.026, 0.7581], ["O", "2i", 0.0274, 0.8082, 0.5827], ["O", "2i", 0.0423, 0.3179, 0.5864], ["O", "2i", 0.0685, 0.3924, 0.2375], ["O", "2i", 0.0724, -0.0038, 0.2897], ["O", "2i", 0.0911, 0.769, 0.0465], ["O", "2i", 0.1918, 0.2131, 0.1093], ["O", "2i", 0.2829, 0.1668, 0.9419], ["O", "2i", 0.2613, 0.8226, 0.2087], ["O", "2i", 0.3088, 0.6468, 0.9551], ["O", "2i", 0.3484, 0.1349, 0.7827], ["O", "2i", 0.3228, 0.6208, 0.4099], ["O", "2i", 0.3976, 0.7915, 0.7967], ["O", "2i", 0.4498, 1.0001, 0.6595], ["O", "2i", 0.4061, 0.2022, 0.4356], ["O", "2i", 0.4705, 0.5234, 0.7061]], "relaxed_in": "r²SCAN+rVV10", "starting_structure": "a measured one from the Crystallography Open Database"}, "ground_state": {"method": "r²SCAN+rVV10", "program": "dft", "energy_above_hull_meV_per_atom": 2, "magnetic_order": "none"}, "notes_on_the_results": {"notes": ["The valence band comes within 0.02 eV of its top at Γ too.", "Holes, whose edge lies at the zone-boundary point k = (0, 0, 0.5): 25.6 mₑ at 2° from a, 78 at 2° from the normal to the ac plane and 350 at 2° from the normal to the ab plane, with a harmonic mean of 55. Their band comes within 0.02 eV of that edge at Γ, where the gap counts as direct. Their density-of-states mass, with all bands and valleys, is 23.1 mₑ. At the edge's own wavevector, the next band lies 0.01 eV lower. Among the states within 0.1 eV of the edge, that vertical distance falls to zero."], "on_the_method": {"known_error": "We have no test on crystals of molecules or on bands as narrow as its holes', whose masses depend strongly on the functional, and whose real carriers often hop as small polarons."}}, "run_times": {"this_property": ["r²SCAN+rVV10 single point with band energies, 7 runs (79 atoms, 24 k-points): from 17 s (bands at 1 k-point) to 3.1 min (bands at 320 k-points) on 16 vCPUs (Intel Xeon), summing to 13 min.", "BoltzTraP2, band interpolation and Boltzmann transport (79 atoms, 8 bands, 479 irreducible k-points): 26 s on 4 vCPUs (AMD EPYC).", "Together these used 3.4 vCPU-hours."]}}